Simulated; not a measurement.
{"formula": "LiSr2(CN2)Br3", "space_group": "Fd-3m", "property": "point defect", "of": {"defect": "Na on Sr's site"}, "method": {"name": "r²SCAN supercell at one k-point, searched from several starting structures in PBEsol, corrected for its size, and set against HSE06's band edges", "program": "VASP 6.6.1, with our DFT code for the band edges and the permittivity, and pydefect 0.10.1 for the correction", "known_error": "Twenty-four acceptors' levels were 0.26 eV from measured ones on average, and mostly too deep, and localised holes were up to 0.8 eV too deep; formation energies were 0.5 eV off for Schottky and Frenkel pairs, nearly all in halides, and a like calculation of neutral oxygen vacancies was 0.8 eV off."}, "notes": ["Charges from +1 to −1 were calculated, in a supercell of 72 atoms whose images lie 10.3 Å apart. There, at one mean-value k-point, away from Γ, VASP relaxed eight defect structures with PBEsol, and then, with r²SCAN, the best at each charge that the defect held. A relaxation stops, often at its first step in the second functional, once it is predicted to gain under 4 meV more in the first or 8 meV in the second, and that gain is counted. One that runs out of steps may have up to 50 meV left. The size correction (after Kumagai and Oba) uses a static permittivity of 12.5.", "Aligned by the mean electrostatic potential, HSE06's valence-band top lies 0.56 eV below r²SCAN's, and its conduction-band bottom 0.04 eV below r²SCAN's, whose gap is 4.70 eV with the supercell's settings. Unless it is said below, a deep level stays put while those edges move, so its depth changes by that edge's shift.", "The remaining notes are on the crystal's structure and ground state.", "The gap in r²SCAN is typically 20 to 30% too narrow, by our tests."], "caution": "Some of these results are doubtful; see the notes after them.", "structure": {"origin_choice": 2, "cell": {"a": 14.632}, "sites": [["Li", "16c", 0, 0, 0], ["Sr", "32e", 0.2783, 0.2783, 0.2783], ["C", "16d", 0.5, 0.5, 0.5], ["N", "32e", 0.4517, 0.4517, 0.4517], ["Br", "48f", 0.3211, 0.125, 0.125]], "relaxed_in": "r²SCAN", "starting_structure": "a calculated one from the Materials Project"}, "values": {"host_band_gap_eV": 5.22, "stable_charges": [0, -1], "further_charges_may_be_stable": true, "transition_levels": [{"charges": "0/-1", "above_valence_band_eV": 1.28, "below_conduction_band_eV": 3.94, "kind": "hole localised at the defect"}], "formation_energy_with_fermi_level_at_valence_band_top_eV": {"0": 2.8, "-1": 4.08}, "formation_energy_with_fermi_level_in_mid_gap_eV": 1.47, "growth_for_these_energies": {"favours_the_defect": "most", "chemical_potentials_from_elements_at_0_K_eV": {"Na": -1.01, "Sr": -2.15}, "in_equilibrium_with": ["elemental C", "N₂ gas at 1000 K and 1 bar", "solid LiBr from the Materials Project", "solid NaBr from the Materials Project"]}, "unpaired_electrons": {"0": 1, "-1": 0}, "capture_of_a_carrier": {"charge_before": 0, "captures": "electron", "zero_phonon_line_eV": 3.94, "relaxation_energy_eV": 0.98, "mean_phonon_energy_meV": 48, "huang_rhys_factor": 20.3, "classical_barrier_to_nonradiative_capture_eV": 2.24, "emission_peak_if_radiative_eV": 2.96, "emission_width_at_300_K_eV": 0.6}}, "ground_state": {"method": "r²SCAN", "program": "our DFT code", "energy_above_hull_meV_per_atom": 0, "magnetic_order": "none"}, "notes_on_the_results": {"notes": ["At the level (0/−1) the hole is localised on and around one N (one with 1 C, 1 Na and 2 Sr neighbours). Its energy is taken from the orbital that it empties, in the distorted cell with that orbital filled, since r²SCAN would spread it out, and moves with the valence-band top from r²SCAN to HSE06. It isn't known whether the defect can turn positive, since no starting structure put a second hole into the first one's distortion.", "At a charge of −1, it has 3 N at 2.44 Å and 3 Br at 3.45 Å, where Sr had 3 N at 2.57 Å and 3 Br at 3.23 Å, and lies 0.3 Å off the site. At a charge of 0 the defect has the localised hole. 46% of its orbital is on one N, with 41% on another N nearby. The first N's bond to C, of 1.22 Å, hardly changes, its bond to Na, of 2.44 Å, lengthens by 0.53 Å, and its 2 bonds to Sr, of 2.53 Å, lengthen by 0.09 Å. The N moves 0.24 Å relative to those neighbours.", "At a charge of 0 the defect can capture an electron from the conduction-band bottom, which frees 3.94 eV. The atoms then move, by 4.2 amu^½ Å in mass-weighted distance, and give 0.98 eV to phonons, so the emission peaks at 2.96 eV. Of that relaxation, 0.33 eV is the correction for the cell's size, mostly for the ions' polarisation beyond it. The motion and its forces are only those within the cell. By the forces that set off that motion, the phonons' mean energy is 48 meV, and so the Huang–Rhys factor is 20. That makes the band 0.51 eV wide at half its height in the cold, and 0.60 eV at 300 K. The two states' parabolas cross 2.2 eV up, which is the classical barrier to capture without light. Any error in HSE06's gap passes into these energies. Stiff modes rule the phonons' mean energy, so the Huang–Rhys factor is a lower bound. The electron is taken from its band's edge, though by this method it first traps itself in this crystal, by 0.58 eV, which would lower the zero-phonon line by as much. In our tests in GaN, this method's emission peaks were 0.15 to 0.9 eV too low.", "These further numbers aren't settled. A state at a charge of +1 isn't counted, since this method can't put a further, loosely held hole on the same footing as the trapped first one. If it is counted, then by r²SCAN's own states, at +1, 0 and −1, without the trapped one, (+1/0) lies 0.52 eV above the valence-band top.", "By this method a hole also traps itself in the perfect crystal, by 0.70 eV, so no more than the rest of its depth binds it to the defect.", "Br₂ and N₂ are taken as no richer than at 1000 K and 1 bar, and all else is at 0 K. With the Fermi level less than 1.14 eV below the conduction-band bottom its energy is below zero, so it would form until it had pushed the Fermi level back.", "Only the nearest neighbours are listed, so longer bonds may be left out. HSE06 often makes so wide a gap too narrow, by a few tenths of an eV or, in the widest, by over 2 eV, so levels may lie further from one edge or both than is given, and one just inside the true gap may be missed. The edges' error also passes into the formation energies of charged states, and of those with a shallow or localised carrier."]}, "run_times": {"this_property": ["Our DFT code, r²SCAN single point (36 atoms, 16 k-points): 15 s on 4 vCPUs (Intel Xeon).", "Our DFT code, HSE06 single point (36 atoms, 2×2×2 k-mesh): 86 s on 16 vCPUs (Intel Xeon).", "Our DFT code, r²SCAN single point with band energies (36 atoms, 3×3×3 k-mesh, bands at 4 k-points): 48 s on 4 vCPUs (Intel Xeon).", "Our DFT code, r²SCAN DFPT Γ-point phonons, permittivity and Born charges with their ground state (36 atoms, 16 k-points, further k-points of its own for the field's response): 2.1 min on 16 vCPUs (Intel Xeon).", "pydefect, finite-size charge corrections, 14 runs: 2 to 6 s each on 4 vCPUs, summing to 45 s.", "Its runs, timed or not, include those on the perfect crystal, and any on an element, but not those behind its hull of competing phases."]}}